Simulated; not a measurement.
{"formula": "Sr2Pt8As", "space_group": "Amm2", "property": "plasma frequency and Fermi velocity", "method": {"name": "r²SCAN", "program": "The DFT code and BoltzTraP2 26.3.1", "known_error": "In our tests on 28 metals, its plasma frequencies missed the measured ones by 13% in the median and were mostly too high, most of all in the magnets Fe and FeSn, at 1.7 and 2.6 times the measured."}, "notes": ["BoltzTraP2 interpolated the bands from 1187 irreducible k-points. The sums over the Fermi surface are at 300 K, without spin–orbit coupling. The plasma frequency is Drude's, unscreened. All electrons are taken to have one mean free path λ, which isn't calculated. Correlations that make electrons heavier are left out."], "structure": {"cell": {"a": 4.26, "b": 17.853, "c": 5.51}, "sites": [["Sr", "4d", 0, 0.1224, 0], ["Pt", "2a", 0, 0, 0.4949], ["Pt", "2b", 0.5, 0, 0.1546], ["Pt", "4d", 0, 0.2021, 0.4989], ["Pt", "4e", 0.5, 0.1133, 0.4972], ["Pt", "4e", 0.5, 0.249, 0.2455], ["As", "2b", 0.5, 0, 0.7333]], "relaxed_in": "r²SCAN", "starting_structure": "a calculated one, made by putting other elements into a structure from the Materials Project or the Crystallography Open Database and relaxing it with the learned potential PET-OMat"}, "values": {"plasma_frequency_eV": 3.49, "rms_fermi_velocity_1e5_m_per_s": 4.36, "resistivity_times_mean_free_path_1e-16_ohm_m2": 18.9, "lowest_plasma_frequency_eV": 2.69, "highest_plasma_frequency_eV": 4.4, "resistivity_times_mean_free_path_along_best_axis_1e-16_ohm_m2": 12.3, "resistivity_times_mean_free_path_along_worst_axis_1e-16_ohm_m2": 32.2}, "ground_state": {"method": "r²SCAN", "program": "dft", "energy_above_hull_meV_per_atom": 0, "magnetic_order": "none"}, "notes_on_the_results": {"notes": ["The plasma frequency is 4.40 eV along a, 3.13 along c and 2.69 along b, with a root mean square of 3.49. On their own k-mesh, these sums have 0.47 states per eV and atom at the Fermi level.", "The resistivity times λ is 12.3 × 10⁻¹⁶ Ω m² along a, 21.8 along c and 32.2 along b, with a harmonic mean of 18.9."]}, "run_times": {"this_property": ["r²SCAN single point with band energies, 8 runs (11 atoms, 240 k-points): from 13 s (bands at 70 k-points) to 45 s (bands at 320 k-points) on 16 vCPUs (AMD EPYC), summing to 4.2 min.", "BoltzTraP2, band interpolation and Boltzmann transport, 4 runs (11 atoms, 5 bands): from 3 s (70 irreducible k-points) to 8 s (1,187 irreducible k-points) on 4 vCPUs (AMD EPYC), summing to 18 s.", "Together these used 69 vCPU-minutes."]}}